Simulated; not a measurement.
{"formula": "VPd3", "space_group": "I4/mmm", "property": "Raman spectrum", "method": {"name": "harmonic modes at Γ, from force constants by displacements in r²SCAN", "program": "The DFT code, with our own scripts for the modes and their symmetries", "known_error": "In our tests on 8 metals, half of 23 measured Raman lines were met within 2.1%, but three were 13 to 15% off."}, "notes": ["The lines' areas aren't calculated.", "The magnetic order has less symmetry than the atoms, and the modes are averaged over its domains, so any splitting that it causes is left out.", "Scattering by magnons is left out.", "The k-points can move a metal's low modes far: in our tests a denser mesh raised one by half in one metal, and made a large imaginary one real in another.", "The remaining notes are on the crystal's structure and ground state.", "r²SCAN can give a metal moments that are too large, or that the real one lacks, and can choose the wrong order."], "caution": "Some of these results are doubtful; see the notes after them.", "structure": {"cell": {"a": 3.849, "c": 7.826}, "sites": [["V", "2a", 0, 0, 0], ["Pd", "2b", 0, 0, 0.5], ["Pd", "4d", 0, 0.5, 0.25]], "relaxed_in": "r²SCAN", "starting_structure": "a measured one from the Crystallography Open Database"}, "values": {"lines_allowed_by_symmetry": 2, "strongest_line_cm-1": null, "strongest_line_percent_of_area": null, "strongest_line_efficiency_1e-9_per_cm_per_sr": null, "total_efficiency_1e-9_per_cm_per_sr": null, "lines": [{"frequency_cm-1": 143, "symmetry": "B1g", "kinetic_energy_and_motion": "Pd 100%"}, {"frequency_cm-1": 212, "symmetry": "Eg", "kinetic_energy_and_motion": "Pd 100%"}], "optical_modes_by_where_symmetry_allows_them": {"Raman": "B1g + Eg", "infrared": "2A2u + 2Eu"}}, "ground_state": {"method": "r²SCAN", "program": "dft", "energy_above_hull_meV_per_atom": 0, "magnetic_order": "antiferromagnetic"}, "notes_on_the_results": {"notes": ["In r²SCAN the crystal has no gap, so any laser would be in resonance.", "A separate calculation of its harmonic spectrum, by frozen waves, found no imaginary mode at its own wavevectors."]}, "run_times": {"this_property": ["r²SCAN finite-difference Γ-point phonons with their ground state (8 atoms, 810 k-points, spin-polarised): 16 min on 16 vCPUs (AMD EPYC)."]}}